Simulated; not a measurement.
{"formula": "YCrO4", "space_group": "I4_1/amd", "property": "the elastic constants, and the bulk, shear and Young's moduli", "method": {"name": "small strains, starting from the crystal as relaxed in revPBE+D3", "program": "our DFT code", "run_in": "revPBE+D3", "as_run": ["Our DFT code strained the relaxed crystal, in revPBE+D3."], "in_general": "The cell is strained slightly along each independent direction, its atoms are relaxed, and the elastic constants are read from the stresses, in the ground state's own method and magnetic order. The moduli are Hill's means for a dense polycrystal at 0 K. They say how a perfect crystal gives at first, and nothing of when it yields or breaks. Our DFT code, VASP or ABINIT gives the forces and stresses, and our own scripts fit the constants to them. Outside our DFT code they also relax the atoms, and they correct VASP's stress for its cutoff.", "caveats": ["The ground state's runs didn't search the filling of the open d or f shell, so a state of lower energy, perhaps with a gap, may have been missed."]}, "notes": ["Our DFT code strained the relaxed crystal, in revPBE+D3."], "caution": "Some of these results are doubtful; see the notes after them.", "structure": {"origin_choice": 2, "cell": {"a": 7.131, "c": 6.38}, "sites": [["Y", "4a", 0, 0.75, 0.125], ["Cr", "4b", 0, 0.25, 0.375], ["O", "16h", 0, 0.0662, 0.2031]], "relaxed_in": "revPBE+D3", "starting_structure": "a measured one from the Crystallography Open Database"}, "values": {"bulk_modulus_in_GPa": null, "shear_modulus_in_GPa": null, "Young's_modulus_in_GPa": null}, "notes_on_the_results": {"notes": ["Stiffness: no reliable result. The energy jumps in a strained cell, as it does where the electrons end in another state, so the stresses give no reliable elastic constants.", "A linear fit to the stresses all the same gives, in GPa, C₁₁ = 480, C₁₂ = 374, C₁₃ = 324, C₃₃ = 290, C₄₄ = 29.8, C₆₆ = 15.0 (atoms relaxed under strains of about 2%, x along a and y in the plane of a and b). Hill's mean of those gives a bulk modulus of 319 GPa and a shear modulus of 27.0 GPa. These numbers may be far off, and don't count as results."], "on_the_method": {"caveats": ["D3's coefficients change steeply with this crystal's size, which may have given it a false cell, energy, modulus or magnetic order."]}}, "run_times": {"this_calculation": ["Our DFT code, revPBE+D3 relaxation in a fixed cell for the elastic constants, 5 runs (12 atoms, 12×12×12 k-mesh, spin-polarised): from 29 s (3 steps) to 6.3 min (14 steps) on 16 vCPUs (AMD EPYC), summing to 14 min.", "Our DFT code, revPBE+D3 single point for the elastic constants (12 atoms, 12×12×12 k-mesh, spin-polarised): 26 s on 16 vCPUs (Intel Xeon).", "Together these used 3.8 vCPU-hours."]}}